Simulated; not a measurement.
{"formula": "Zr5Ti7O24", "space_group": "P2", "property": "relaxed structure and formation energy", "method": {"name": "r²SCAN", "program": "dft", "known_error": "On oxides and halides in our tests, it missed measured formation enthalpies by 0.07 eV per atom and volumes by 1% on average. Its competing phases and elements may have used any of our builds. Put on one zero, their energies agreed within 0.13 meV per atom in nine of ten, but about one magnetic run in fifty ended in another state."}, "notes": ["The hull is built from a list of measured and predicted phases of these elements, in the same method. Most of those were relaxed by a learned potential and then loosely by DFT, which in a few left the potential's cell as it was.", "In our tests the cohesive energies of 22 transition metals missed by 0.4 eV per atom on average, and a compound carries its elements' errors in proportion.", "A label such as Zr1 counts that element's sites, in the structure's order.", "The formation energy is relative to ω-Zr (lower in r²SCAN than its usual form), ω-Ti (lower in r²SCAN than its usual form) and O₂ molecules.", "The relaxed crystal is itself among the listed phases, one from the Materials Project.", "In a wide-gap oxide of Ti, V, Nb, Ta, Mo or W, the gap in r²SCAN is typically 0 to 15% below the measured edge of absorption, by our tests."], "caution": "Some of these results are doubtful; see the notes after them.", "values": {"formation_energy_eV_per_atom": -3.473, "energy_above_hull_meV_per_atom": 27, "cohesive_energy_eV_per_atom": 7.07, "band_gap_eV": 3.3, "gap_is_direct": true, "least_direct_gap_eV": 3.3, "density_g_per_cm3": 4.95, "volume_Å3_per_atom": 10.96, "magnetic_order": "none", "dimensions_of_bonding": 3, "is_polar": true, "nearest_neighbours_Å": {"Ti–O": 1.85, "Zr–O": 2.02}, "neighbours": {"Zr1 and Zr3": "6 O at 2.02 to 2.16 Å [ZrO₆ octahedron, angles 74 to 119°]", "Zr2": "8 O (6 at 2.06 to 2.29 and 2 at 2.64 Å)", "Zr4": "6 O at 2.04 to 2.32 Å [ZrO₆ octahedron, uneven bonds, angles 73 to 118°; 2 more O at 2.82 to 2.85 Å]", "Ti1, Ti2 and Ti3": "6 O at 1.86 to 2.22 Å [TiO₆ octahedron, uneven bonds, angles 74 to 108°]", "Ti4": "6 O (4 at 1.85 to 1.91 and 2 at 2.14 to 2.25 Å) [TiO₆ octahedron, uneven bonds, angles 75 to 106°]", "O1, O3, O5 and O10": "1 Ti at 1.87 to 1.92 Å and 2 Zr at 2.02 to 2.29 Å", "O2, O8 and O9": "2 Ti (1 at 1.85 to 1.88 and 1 at 2.11 to 2.22 Å) and 1 Zr at 2.08 to 2.12 Å", "O4": "3 Ti (1 at 1.88, 1 at 2.00 and 1 at 2.25 Å, the nearest two 129° apart)", "O6": "2 Ti at 1.86 and 1.94 Å (126° apart) and 1 Zr at 2.32 Å", "O7": "2 Ti at 1.97 and 2.13 Å and 2 Zr at 2.05 and 2.64 Å", "O11 and O12": "2 Ti at 1.90 to 2.08 Å and 1 Zr at 2.04 to 2.06 Å"}, "shortest_distances_of_other_pairs_Å": {"Ti–Ti": 3.22, "Zr–Ti": 3.28, "Zr–Zr": 3.44}, "lowest_mixture_of_other_formulas": [{"formula": "TiO2", "space_group": "I4_1/amd", "share_of_atoms": 0.583, "formation_energy_eV_per_atom": -3.326, "structure_is_from": "the Materials Project"}, {"formula": "ZrO2", "space_group": "P2_1/c", "share_of_atoms": 0.417, "formation_energy_eV_per_atom": -3.742, "structure_is_from": "the Materials Project"}], "energy_above_that_mixture_meV_per_atom": 27}, "structure": {"cell": {"a": 4.804, "b": 5.488, "c": 14.972, "beta": 92.28}, "sites": [["Zr", "1a", 0, 0, 0], ["Zr", "1b", 0, 0.4078, 0.5], ["Zr", "1c", 0.5, 0.4903, 0], ["Zr", "2e", 0.0207, 0.9733, 0.3349], ["Ti", "1d", 0.5, 0.8621, 0.5], ["Ti", "2e", 0.024, 0.382, 0.1716], ["Ti", "2e", 0.4742, 0.5033, 0.6698], ["Ti", "2e", 0.4783, 0.8814, 0.834], ["O", "2e", 0.1919, 0.3035, 0.9349], ["O", "2e", 0.197, 0.0775, 0.7815], ["O", "2e", 0.2201, 0.2861, 0.6152], ["O", "2e", 0.2209, 0.5853, 0.7682], ["O", "2e", 0.2464, 0.0836, 0.4479], ["O", "2e", 0.2574, 0.3019, 0.276], ["O", "2e", 0.2423, 0.7638, 0.5922], ["O", "2e", 0.2741, 0.0939, 0.1084], ["O", "2e", 0.2714, 0.588, 0.113], ["O", "2e", 0.2812, 0.7942, 0.9378], ["O", "2e", 0.2915, 0.5891, 0.4279], ["O", "2e", 0.3386, 0.8048, 0.2728]], "relaxed_in": "r²SCAN", "before_relaxation": {"source": "a calculated one from the Alexandria database", "space_group": "P2", "cell": {"a": 4.825, "b": 5.617, "c": 15.161, "beta": 91.8}, "sites": [["Zr", "1a", 0, 0, 0], ["Zr", "1b", 0, 0.3965, 0.5], ["Zr", "1c", 0.5, 0.4929, 0], ["Zr", "2e", 0.0168, 0.9795, 0.3346], ["Ti", "1d", 0.5, 0.8573, 0.5], ["Ti", "2e", 0.0184, 0.3765, 0.1712], ["Ti", "2e", 0.4802, 0.5025, 0.6701], ["Ti", "2e", 0.4824, 0.8745, 0.8334], ["O", "2e", 0.1956, 0.3004, 0.9357], ["O", "2e", 0.2052, 0.0695, 0.7818], ["O", "2e", 0.2236, 0.29, 0.6157], ["O", "2e", 0.2337, 0.5732, 0.7711], ["O", "2e", 0.2449, 0.0755, 0.4488], ["O", "2e", 0.2505, 0.3027, 0.2766], ["O", "2e", 0.2516, 0.7693, 0.5964], ["O", "2e", 0.2667, 0.0819, 0.1108], ["O", "2e", 0.2677, 0.5777, 0.1138], ["O", "2e", 0.2834, 0.793, 0.9381], ["O", "2e", 0.2918, 0.5816, 0.4308], ["O", "2e", 0.3291, 0.7994, 0.2731]]}}, "notes_on_the_results": {"notes": ["DFT reaches this structure both by itself and after a learned potential has taken the relaxation's first steps. No distortion of lower symmetry was looked for, except any that an order of spins or orbitals brings, so the crystal may be unstable against one.", "In a separate calculation of its elastic constants at 0 K, a strain lowered the structure's energy, so it came out mechanically unstable. These values are for it undistorted.", "Through their 6 O, Zr1 and Zr3 each share edges with 2 Ti, and corners with 4 Zr (Zr–O–Zr 120 to 124°) and 4 Ti. Through its 8 O, Zr2 shares edges with 2 Zr and 4 Ti, and corners with 2 Zr and 4 Ti. Through its 6 O, Zr4 shares edges with 1 Zr and 1 Ti, and corners with 1 Zr (Zr–O–Zr 115°) and 8 Ti. Through its 6 O, each Ti shares edges with 1 to 2 Zr and 0 to 2 Ti, and corners with 2 to 6 Zr and 0 to 6 Ti (Ti–O–Ti 124 to 133°).", "Another structure of this formula, one from the Materials Project in space group Pc, lies 13 meV per atom below the crystal. That structure has a formation energy of −3.486 eV per atom and 10.7 Å³ per atom, and is listed with 72 atoms in its primitive cell. On its own mesh of k-points, that structure's gap is 3.6 eV in r²SCAN.", "The TiO₂ in the mixture lies 14 meV per atom below its usual form, which is in space group P4_2/mnm (COD 9001681).", "No moments survive from a start with parallel spins.", "The band gap is direct, at Γ."]}, "run_times": {"relaxation_and_ground_state": ["The learned potential PET-MAD, first guess at the structure, which DFT may not use (36 atoms): 25 s on 4 vCPUs (AMD EPYC).", "r²SCAN single point, 3 runs (36 atoms): from 19 s (24 k-points, spin-polarised) to 31 s (100 k-points) on 16 vCPUs (AMD EPYC), summing to 74 s.", "r²SCAN relaxation, 2 runs (36 atoms): 26 s (18 k-points, 7 steps) and 34 s (24 k-points, 9 steps) on 16 vCPUs (AMD EPYC).", "r²SCAN single point with band energies (36 atoms, 24 k-points, bands at 69 k-points): 31 s on 16 vCPUs (AMD EPYC).", "r²SCAN single point with band energies (36 atoms, 24 k-points, bands at 5 k-points): 40 s on 4 vCPUs (AMD EPYC).", "Together these used 48 vCPU-minutes."]}}